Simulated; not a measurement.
{"formula": "PdS", "space_group": "P4_2/m", "property": "point defect", "of": {"defect": "Br on S's site"}, "method": {"name": "r²SCAN supercell at one k-point, searched from several starting structures in PBEsol, corrected for its size, and set against HSE06's band edges", "program": "VASP 6.6.1, with our DFT code for the band edges and the permittivity, and pydefect 0.10.1 for the correction", "known_error": "Twenty donors' levels were 0.15 eV from measured ones on average, but the seven deeper than 0.1 eV were 0.4 off and the worst 1.4; formation energies were 0.5 eV off for Schottky and Frenkel pairs, nearly all in halides, and a like calculation of neutral oxygen vacancies was 0.8 eV off."}, "notes": ["Charges from +1 to −1 were calculated, in a supercell of 64 atoms whose images lie 11.3 Å apart. There, at one mean-value k-point, away from Γ, VASP relaxed eight defect structures with PBEsol, and then, with r²SCAN, the best at each charge that the defect held. A relaxation stops, often at its first step in the second functional, once it is predicted to gain under 4 meV more in the first or 8 meV in the second, and that gain is counted. One that runs out of steps may have up to 50 meV left. The size correction (after Kumagai and Oba) uses a static permittivity of 18 to 20 by axis, from our DFT code's perturbation theory with r²SCAN. That functional gives this crystal a direct gap of only 0.29 eV, so the permittivity is a rough one, from a coarse k-mesh that avoids the points of high symmetry.", "This method can miss carriers that trap themselves on low-spin Co in its oxides, so it may miss one on Pd here, and a shallow level may in truth be deep.", "Br₂ is taken as no richer than at 1000 K and 1 bar, and all else is at 0 K.", "A DX centre isn't ruled out, since the search has missed that deep state of charge −1 in other such donors. Only the nearest neighbours are listed, so longer bonds may be left out."], "caution": "The crystal's structure or ground state is in some doubt; see the notes after the results.", "structure": {"cell": {"a": 6.474, "c": 6.636}, "sites": [["Pd", "2c", 0, 0.5, 0], ["Pd", "2e", 0, 0, 0.25], ["Pd", "4j", 0.4681, 0.2573, 0], ["S", "8k", 0.193, 0.3079, 0.2287]], "relaxed_in": "r²SCAN", "starting_structure": "a measured one from the Crystallography Open Database"}, "values": {"host_band_gap_eV": 0.85, "stable_charges": [1, 0], "transition_levels": [{"charges": "+1/0", "above_valence_band_eV": 0.83, "below_conduction_band_eV": 0.02, "kind": "shallow donor"}], "formation_energy_with_fermi_level_at_valence_band_top_eV": {"+1": 0.13, "0": 0.96}, "formation_energy_with_fermi_level_in_mid_gap_eV": 0.55, "growth_for_these_energies": {"favours_the_defect": "most", "chemical_potentials_from_elements_at_0_K_eV": {"Br": -1.08, "S": -0.85}, "in_equilibrium_with": ["Br₂ gas at 1000 K and 1 bar", "solid Pd₁₆S₇ from the Materials Project"]}}, "ground_state": {"method": "r²SCAN", "program": "our DFT code", "energy_above_hull_meV_per_atom": 0, "magnetic_order": "none"}, "notes_on_the_results": {"notes": ["Aligned by the mean electrostatic potential, HSE06's valence-band top lies 0.56 eV below r²SCAN's, and its conduction-band bottom 0.14 eV above r²SCAN's, whose gap is 0.15 eV with the supercell's settings. Unless it is said below, a deep level stays put while those edges move, so its depth changes by that edge's shift.", "The level (+1/0) is shallow: no deeper state of its electron was found by a search that began in PBEsol, and a hydrogen-like model with a calculated band mass of 0.41 free-electron masses binds it by roughly 0.016 eV.", "At a charge of +1, it has 4 Pd at 2.47 to 2.51 Å, where S had 4 Pd at 2.33 to 2.36 Å.", "The remaining notes are on the crystal's structure and ground state.", "In r²SCAN, a gap as narrow as this crystal's is often half the real one, or less."]}, "run_times": {"this_property": ["Our DFT code, r²SCAN single point (16 atoms, 36 k-points): 7 s on 4 vCPUs (Intel Xeon 6975P-C).", "Our DFT code, HSE06 single point with band energies (16 atoms, 54 k-points, bands at 4 k-points): 82 s on 16 vCPUs (AMD EPYC).", "Our DFT code, HSE06 single point (16 atoms, 54 k-points): 77 s on 16 vCPUs (Intel Xeon).", "Our DFT code, r²SCAN single point with band energies (16 atoms, 5×5×5 k-mesh, bands at 4 k-points): 16 s on 4 vCPUs (Intel Xeon Platinum 8488C).", "Our DFT code, r²SCAN DFPT permittivity and Born charges with their ground state (16 atoms, 32 k-points): 11 min on 4 vCPUs (Intel Xeon Platinum 8488C).", "Our DFT code, r²SCAN DFPT Γ-point phonons with their ground state (16 atoms, 32 k-points): 68 min on 4 vCPUs (Intel Xeon Platinum 8259CL).", "pydefect, finite-size charge corrections, 7 runs: 3 to 4 s each on 4 vCPUs, summing to 22 s.", "Its runs, timed or not, include those on the perfect crystal, and any on an element, but not those behind its hull of competing phases."]}}